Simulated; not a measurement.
{"fragment": "SiHOC(CH3)(CHC(CH3)(O))", "formula": "SiC5H8O2", "face": "NiSi₂(111)", "about": "Part of a network of reactions for the thermal atomic layer deposition of NiSi2 on itself. The slab was cut from the crystal at rev-vdW-DF2's lattice (a = 5.437 Å), and is 10.9 Å thick, with its lowest 50% of atoms held and Si outermost. In rev-vdW-DF2 it had the lowest surface energy of 18 endings of 9 low-index faces that aren't polar, each in its smallest cell, at chemical potentials midway between those of the film's equilibria with its two neighbouring solids. In rev-vdW-DF2's tests of this slab with Cl, CO and an adatom, a finer k-mesh than the energies' moved an energy of adsorption by up to 0.02 eV (2.5%), a wider cell (where the site was the same) by 0.009 eV (1.1%), and more held layers by 0.01 eV (1.2%), where the percentages are of those energies' mean size.", "method": "Plane-wave PAW DFT. rev-vdW-DF2 made the structures and vibrations, from starts that learned potentials proposed, and r²SCAN+rVV10, optB88-vdW and RPBE are single points on those structures. optB88-vdW is close kin to rev-vdW-DF2, so their agreement shows little, and RPBE has no dispersion, so it binds large fragments too weakly. A star marks what is adsorbed. Each fragment is alone in its cell on a clean face, where a film that grows is crowded and rough. Energies are electronic, with no zero-point energy unless they say so. The slab is Ni36Si72, with its lowest 54 atoms held, in a cell of 1.15 nm² by 27.5 Å, with a dipole correction. Its k-mesh is 2×2 shifted for structures and 3×3 shifted for energies, which are extrapolated from a Gaussian smearing of 0.2 eV. Each energy had a search for lower electronic states. rev-vdW-DF2's also tested for a magnet, and the other methods have spin only where it found one. Free molecules and solids were relaxed in rev-vdW-DF2 too, in cells and meshes of their own, and each method has one cutoff for them and the slab. Atoms count as bonded within 1.22 times the sum of their covalent radii plus 0.1 Å, and hollows of different stacking aren't told apart. Wavenumbers are with the slab held still, so by the reduced mass the stretch of a bond to one of its atoms is too low, by up to about half where that atom is much the lighter.", "search": "The learned potential PET-MAD relaxed 112 starts, which were made by docking it at random sites. It then tried 96 changes to the lowest. Another learned potential relaxed 144 more starts. DFT relaxed 3 of the proposed structures.", "known_errors": ["Against 9 binding energies of H, O and small molecules on Ru, Rh and Ir, derived from measurements, the mean absolute error was 0.33 eV (29% of the mean size) in rev-vdW-DF2, 0.49 (43%) in r²SCAN+rVV10, 0.33 (29%) in optB88-vdW and 0.29 (25%) in RPBE. In rev-vdW-DF2, all of them were too strong. RPBE's error is mostly that of NH₃ and two alkanes, which it binds too weakly or not at all. In rev-vdW-DF2, 7 differences between them of over 0.2 eV (0.61 on average) were 25% off, and 100% had the right sign. So rev-vdW-DF2 missed our pass mark (0.2 eV and 25%, with differences under 50% off and 85% right in sign). Trends between faces are barely tested. No measured case had a halogen, a precursor or a large ligand, or was on Mo or a compound.", "A random 75 early fragments were searched again, about three times as hard and from another seed. In rev-vdW-DF2 that found a state over 0.1 eV lower (3% of a mean formation energy) in 6 of them, by at most 0.8 eV. The larger ones among them had had about 50 to 65 starts on PET-MAD, where later ones have 112."], "first_starts_that_became_something_else_on_PET-MAD": {"cyclo[C(CH3)CHC(CH3)OSiHO]*": 9, "acac* + SiH*": 3, "cyclo[C(CH3)(O)CHC(CH3)OSiH]*": 2, "SiOC(CH3)(CHC(CH3)(O))* + H*": 2, "others": 8}, "formation_energy_eV": {"reaction": "5 CH4(g) + 2 H2O(g) + SiH4(g) → SiHOC(CH3)(CHC(CH3)(O))* + 10 H2(g)", "rev-vdW-DF2": 3.2, "r²SCAN+rVV10": 3.64, "optB88-vdW": 3.03, "RPBE": 5.62, "range": "2.59 eV, 67% of their mean size (0.61 eV without RPBE)", "signs": "agree"}, "in_rev-vdW-DF2": {"bonded": "O to 1 Si; C to 1 Si; Si to 1 Ni and 2 Si", "bonds_to_the_slab_Å": {"O6–Si(s)": [1.7], "C9–Si(s)": [2.02], "Si15–Ni(s)": [2.32], "Si15–Si(s)": [2.38, 2.63]}, "own_bonds_Å": {"C1–C5": 1.49, "C5–O6": 1.38, "C5–C7": 1.35, "C7–C9": 1.5, "C9–C10": 1.53, "C9–O14": 1.45, "O14–Si15": 1.65, "Si15–H16": 1.49}, "bader_charge_e": -1.06, "bader_charges_e": {"C1": 0.03, "C5": 0.5, "O6": -1.35, "C7": -0.02, "C9": -0.04, "C10": 0.02, "O14": -1.32, "Si15": 1.64}, "work_function_eV": {"clean": 4.74, "with_it": 4.48}, "d_band_centre_of_the_bonded_atoms_when_clean_eV": -2.67, "largest_move_of_a_slab_atom_Å": 0.14, "poses_and_their_eV_above_it_on_the_structures_mesh": [["O to 1 Si; C to 1 Si; Si to 1 Ni and 2 Si", 0.0], ["O to 1 Si; C to 1 Si; Si to 1 Ni and 2 Si", 0.18], ["O to 1 Si; C to 1 Si; Si to 1 Ni and 2 Si", 0.22]], "structure_Å": "C1 0.00 0.00 3.12; H2 0.85 -0.33 3.74; H3 -0.16 -0.78 2.36; H4 -0.90 0.08 3.75; C5 0.33 1.30 2.47; O6 1.47 1.26 1.70; C7 -0.41 2.42 2.63; H8 -1.29 2.31 3.27; C9 -0.19 3.81 2.10; C10 -1.21 4.77 2.72; H11 -1.07 4.77 3.81; H12 -1.08 5.79 2.34; H13 -2.24 4.45 2.49; O14 1.11 4.30 2.49; Si15 2.16 5.13 1.52; H16 3.05 5.92 2.42; Si(s) 1.56 0.73 0.09; Si(s) -0.37 3.88 0.08; Ni(s) 1.56 5.04 -0.72; Si(s) 3.56 3.90 0.04; Si(s) 1.56 7.27 0.10"}, "run_times": ["a search for a fragment's poses with the learned potential PET-MAD (124 atoms): 1,102 s on 16 vCPUs (AMD EPYC).", "relaxations with a learned potential, and not DFT (124 atoms): 29 s on one shared H100.", "rev-vdW-DF2 relaxation of a slab, 4 runs (108 to 124 atoms): 33 to 238 s each on 16 vCPUs (AMD EPYC, Intel Xeon).", "rev-vdW-DF2 single point on a slab, with a search for lower electronic states, 3 runs (108 to 124 atoms): 26 to 321 s each on 16 vCPUs (AMD EPYC).", "r²SCAN+rVV10 single point on a slab, with a search for lower electronic states, 2 runs (108 to 124 atoms): 128 to 208 s each on 16 vCPUs (AMD EPYC).", "optB88-vdW single point on a slab, with a search for lower electronic states, 2 runs (108 to 124 atoms): 47 to 67 s each on 16 vCPUs (AMD EPYC).", "RPBE single point on a slab, with a search for lower electronic states, 2 runs (108 to 124 atoms): 45 to 52 s each on 16 vCPUs (AMD EPYC).", "rev-vdW-DF2 force constants of an adsorbate by finite differences in the DFT code, 3 runs (124 atoms): 574 to 1,931 s each on 16 vCPUs (AMD EPYC, Intel Xeon)."]}